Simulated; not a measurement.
{"formula": "InPo", "space_group": "R3m", "property": "optical response and colour of a metal", "method": {"name": "r²SCAN+rVV10", "program": "dft", "known_error": "In our tests on 21 metals, its reflectance near 633 nm missed the measured one by 4 percentage points in the median, but by 19 to 28 in copper, TiN and AuAl₂, and in an earlier test by 38 in VN."}, "notes": ["The spectrum is that of independent particles, without local fields or spin–orbit coupling. The free electrons' damping isn't calculated, but taken as 0.1 eV. The transitions between bands are smeared by 0.1 eV, and their lifetimes, which would smooth peaks and dips, are left out.", "A reflectance is a flat surface's at normal incidence, and the colour is that of its mirror reflection in daylight. They and ε are means over polarisations. The film is free-standing and has that mean ε, and the sunlight is AM1.5G. The sphere is far smaller than the wavelength, and a value for a range is a mean over photon energy.", "Local fields would change ε most for light polarised perpendicular to its layers.", "The remaining notes are on the crystal's structure and ground state.", "Nearly all the compounds of Po from which the hull is built are copies of like elements' compounds, so a missing competing phase is likelier than usual."], "caution": "Some of these results are doubtful; see the notes after them.", "structure": {"cell": {"a": 4.43, "c": 26.796}, "sites": [["In", "3a", 0, 0, 0], ["In", "3a", 0, 0, 0.1038], ["Po", "3a", 0, 0, 0.2796], ["Po", "3a", 0, 0, 0.491]], "relaxed_in": "r²SCAN+rVV10", "starting_structure": "a guess, made by putting other elements into another crystal's structure, with its cell estimated from like compounds, by learned potentials and a fit to DFT's volumes"}, "values": {"unscreened_plasma_energy_of_free_electrons_eV": null, "polarisation_of_plasmon_and_onset": "none, as they are those of the mean ε", "lowest_plasmon_eV": null, "interband_onset_eV": null, "reflectance_percent": {"450 nm": 48, "550 nm": 42, "633 nm": 38, "650 nm": 37}, "permittivity_at_633_nm": {"ε1": 17, "ε2": 3.7}, "interband_ε2": {"0.5 eV": 1.6, "0.75 eV": 1.3, "1 eV": 1.5, "1.25 eV": 1.8, "1.5 eV": 2.1, "2 eV": 4.2, "3 eV": 21, "5 eV": 8.4}, "colour_CIELAB": {"L*": 71, "a*": 0, "b*": -7, "C*": 7}, "sunlight_absorbed_by_an_opaque_piece_percent": 62, "daylight_through_a_10_nm_film_percent": 35, "width_of_hyperbolic_range_eV": 0.0, "absorption_of_a_small_sphere_in_water_um2_per_um3": {"400 to 700 nm": 5.5, "700 to 1350 nm": 0.94}, "mean_interband_ε2_from_800_to_2500_nm": 1.6}, "ground_state": {"method": "r²SCAN+rVV10", "program": "dft", "energy_above_hull_meV_per_atom": 0, "magnetic_order": "none"}, "notes_on_the_results": {"notes": ["In this method it is a semimetal, whose few free carriers depend on how the Fermi level is smeared. Their plasma energy comes out under 0.1 eV, which is too rough to count as a value, and the plasmon gets none either.", "Up to 8 eV, the mean ε₂ of the transitions between bands has local peaks of 21 at 3.1 eV and 11 at 5.2 eV. It is already over 1 at 0.3 eV, the lowest energy that is looked at, so no onset is given.", "At 633 nm, depending on the polarisation, it reflects 37% across c and 41% along c, a contrast of 4 points.", "Between 0.5 and 5 eV, a small sphere of it in water absorbs with its most prominent peak at 4.70 eV, where its cross-section for each volume is 57 μm² per μm³ and ε is −1.4 + 7.0i for the polarisation that absorbs most. The sphere's plasmon needs ε₁ near −3.5 and a small ε₂.", "From 3.95 eV to 4.90 eV, ε₁ is negative for one polarisation and positive for another, and that is the widest of several such stretches. But to count as hyperbolic it has to be larger in size than ε₂ in both, and no such range is 0.05 eV wide. Within that stretch it comes nearest at 4.36 eV, where ε is −3.6 + 8.9i across c and 2.3 + 7.7i along c.", "The remaining notes are on the crystal's structure and ground state.", "The ground state's bands, in r²SCAN+rVV10, touch or overlap only slightly, and that functional can close a real gap."]}, "run_times": {"this_property": ["r²SCAN+rVV10 single point with independent-particle optics (4 atoms, 256 k-points, 41 empty bands, k·p interpolation between the k-points): 34 min on 4 vCPUs (Intel Xeon)."]}}